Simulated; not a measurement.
{"formula": "AgGaO2", "space_group": "P6_3/mmc", "property": "effective masses", "method": {"name": "r²SCAN without spin–orbit coupling or phonons, as the bare bands' conductivity masses, averaged over each edge's carriers at 300 K", "program": "The DFT code and BoltzTraP2 26.3.1"}, "notes": ["A carrier's mass is the harmonic mean over directions.", "The distance to the next band is the least at one k-point, among the states within 0.1 eV of the edge.", "The remaining notes are on the crystal's structure and ground state.", "r²SCAN puts Cu's and Ag's filled d levels too high, so such a compound's gap is typically 0.8 to 1.5 eV too narrow, and can close."], "caution": "Some of these results are doubtful; see the notes after them.", "structure": {"cell": {"a": 2.984, "c": 12.418}, "sites": [["Ag", "2c", "1/3", "2/3", 0.25], ["Ga", "2a", 0, 0, 0], ["O", "4f", "1/3", "2/3", 0.0808]], "relaxed_in": "r²SCAN", "starting_structure": "a calculated one from the Open Quantum Materials Database"}, "values": {"electron_mass_mₑ": 0.36, "electron_masses_by_direction_mₑ": {"in the ab plane": 0.48, "along c": 0.24}, "electron_density_of_states_mass_mₑ": 0.37, "effective_density_of_conduction_states_at_300_K_per_cm3": 5.7e+18, "conduction_bottom_at": "Γ", "distance_to_the_next_conduction_band_eV": 1.8, "hole_mass_mₑ": 1.7, "hole_masses_by_direction_mₑ": {"in the ab plane": 1.6, "along c": 2.0}, "hole_density_of_states_mass_mₑ": 7.7, "effective_density_of_valence_states_at_300_K_per_cm3": 5.4e+20, "valence_top_at": "M", "distance_to_the_next_valence_band_eV": 0.0}, "ground_state": {"method": "r²SCAN", "program": "dft", "energy_above_hull_meV_per_atom": 0, "magnetic_order": "none"}, "notes_on_the_results": {"notes": ["The gap of these bands, 1.13 eV, is well under HSE06's with spin–orbit coupling, 2.06, so a light band's mass is probably too light."], "on_the_method": {"known_error": "These bands' gap is far from HSE06's, which our tests don't cover, and a light band's mass can then be off by a factor of two or more."}}, "run_times": {"this_property": ["r²SCAN single point with band energies, 5 runs (8 atoms, 128 k-points): from 5 s (bands at 1 k-point) to 13 s (bands at 209 k-points) on 4 vCPUs (AMD EPYC), summing to 43 s.", "r²SCAN single point with band energies, 2 runs (8 atoms, 128 k-points, bands at 320 k-points): 5 to 7 s each on 16 vCPUs.", "BoltzTraP2, band interpolation and Boltzmann transport (8 atoms, 3 bands, 538 irreducible k-points): 59 s on 4 vCPUs (Intel Xeon).", "Together these used 10 vCPU-minutes."]}}